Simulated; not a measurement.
{"fragment": "CHC", "formula": "C2H", "face": "β-Mo₂N(001)", "about": "Part of a network of reactions for the thermal atomic layer deposition of Mo2N on itself. The slab was cut from the crystal at rev-vdW-DF2's lattice (a = 4.244, c = 7.987 Å), and is 10.3 Å thick, with its lowest 67% of atoms held and Mo and N outermost. In rev-vdW-DF2 it had the lowest surface energy of 12 endings with the film's own formula, of 8 low-index faces that aren't polar, each in its smallest cell. In rev-vdW-DF2's tests of this slab with Cl, CO and an adatom, a finer k-mesh than the energies' moved an energy of adsorption by up to 0.03 eV (1.3%), a wider cell (where the site was the same) by 0.01 eV (0.4%), and more held layers by 0.01 eV (0.6%), where the percentages are of those energies' mean size. In rev-vdW-DF2 3.5% of the bulk crystal's phonon modes are imaginary, down to 125i cm⁻¹, so it may distort, though this slab didn't. By that functional's static energies this ending would take up more N wherever the film is stable, so a lone fragment here binds to a face that would probably be partly covered. Vibrations are taken on a rigid slab, so by the reduced mass the stretch of a bond to one of its N, other than H's, can be a quarter or more too low. The film is taken to be this form of the crystal, though it may grow in another, or be amorphous.", "method": "Plane-wave PAW DFT. rev-vdW-DF2 made the structures and vibrations, from starts that learned potentials proposed, and r²SCAN+rVV10, optB88-vdW and RPBE are single points on those structures. optB88-vdW is close kin to rev-vdW-DF2, so their agreement shows little, and RPBE has no dispersion, so it binds large fragments too weakly. A star marks what is adsorbed. Each fragment is alone in its cell on a clean face, where a film that grows is crowded and rough. Energies are electronic, with no zero-point energy unless they say so. The slab is Mo72N36, with its lowest 72 atoms held, in a cell of 1.08 nm² by 25 Å, with a dipole correction. Its k-mesh is 2×2 shifted for structures and 3×3 shifted for energies, which are extrapolated from a Gaussian smearing of 0.2 eV. Each energy had a search for lower electronic states. rev-vdW-DF2's also tested for a magnet, and the other methods have spin only where it found one. Free molecules and solids were relaxed in rev-vdW-DF2 too, in cells and meshes of their own, and each method has one cutoff for them and the slab. Atoms count as bonded within 1.22 times the sum of their covalent radii plus 0.1 Å, and hollows of different stacking aren't told apart. Wavenumbers are with the slab held still, so by the reduced mass the stretch of a bond to one of its atoms is too low, by up to about half where that atom is much the lighter.", "search": "The learned potential PET-MAD relaxed 40 starts, which were made by docking it at random sites. It then tried 16 changes to the lowest. Another learned potential relaxed 96 more starts. DFT relaxed 4 of the proposed structures.", "known_errors": ["Against 9 binding energies of H, O and small molecules on Ru, Rh and Ir, derived from measurements, the mean absolute error was 0.33 eV (29% of the mean size) in rev-vdW-DF2, 0.49 (43%) in r²SCAN+rVV10, 0.33 (29%) in optB88-vdW and 0.29 (25%) in RPBE. In rev-vdW-DF2, all of them were too strong. RPBE's error is mostly that of NH₃ and two alkanes, which it binds too weakly or not at all. In rev-vdW-DF2, 7 differences between them of over 0.2 eV (0.61 on average) were 25% off, and 100% had the right sign. So rev-vdW-DF2 missed our pass mark (0.2 eV and 25%, with differences under 50% off and 85% right in sign). Trends between faces are barely tested. No measured case had a halogen, a precursor or a large ligand, or was on Mo or a compound.", "A random 75 early fragments were searched again, about three times as hard and from another seed. In rev-vdW-DF2 that found a state over 0.1 eV lower (3% of a mean formation energy) in 6 of them, by at most 0.8 eV. The larger ones among them had had about 50 to 65 starts on PET-MAD, where later ones have 112."], "first_starts_that_became_something_else_on_PET-MAD": {"C2* + H*": 2}, "formation_energy_eV": {"reaction": "2 CH4(g) → CHC* + 3.5 H2(g)", "rev-vdW-DF2": 2.06, "r²SCAN+rVV10": 2.37, "optB88-vdW": 2.12, "RPBE": 2.85, "range": "0.79 eV, 34% of their mean size (0.31 eV without RPBE)", "signs": "agree"}, "in_rev-vdW-DF2": {"bonded": "C to 4 Mo; C to 2 Mo", "bonds_to_the_slab_Å": {"C1–Mo(s)": [2.17, 2.19, 2.35, 2.37], "C2–Mo(s)": [2.16, 2.37]}, "own_bonds_Å": {"C1–C2": 1.36, "C2–H3": 1.09}, "bader_charge_e": -1.09, "bader_charges_e": {"C1": -0.75, "C2": -0.44, "H3": 0.09}, "work_function_eV": {"clean": 4.15, "with_it": 4.18}, "d_band_centre_of_the_bonded_atoms_when_clean_eV": -0.3, "largest_move_of_a_slab_atom_Å": 0.18, "wavenumbers_cm-1": "226 288 322 359 368 519 807 1349 3097", "structure_Å": "C1 0.00 0.00 0.80; C2 1.16 0.17 1.48; H3 1.53 -0.10 2.47; Mo(s) -1.31 -1.42 -0.25; Mo(s) 1.62 1.38 -0.25; Mo(s) -1.29 1.38 -0.26; Mo(s) 1.57 -1.44 -0.21"}, "run_times": ["a search for a fragment's poses with the learned potential PET-MAD (111 atoms): 173 s on 16 vCPUs (AMD EPYC).", "relaxations with a learned potential, and not DFT (111 atoms): 11 s on one shared H100.", "rev-vdW-DF2 relaxation of a slab, 5 runs (108 to 111 atoms): 56 to 844 s each on 16 vCPUs (AMD EPYC, Intel Xeon).", "rev-vdW-DF2 single point on a slab, with a search for lower electronic states, 3 runs (108 to 111 atoms): 35 to 532 s each on 16 vCPUs (AMD EPYC, Intel Xeon).", "r²SCAN+rVV10 single point on a slab, with a search for lower electronic states, 2 runs (108 to 111 atoms): 293 to 332 s each on 16 vCPUs (AMD EPYC, Intel Xeon).", "optB88-vdW single point on a slab, with a search for lower electronic states, 2 runs (108 to 111 atoms): 180 to 247 s each on 16 vCPUs (Intel Xeon).", "RPBE single point on a slab, with a search for lower electronic states, 2 runs (108 to 111 atoms): 113 to 180 s each on 16 vCPUs (Intel Xeon).", "rev-vdW-DF2 force constants of an adsorbate by finite differences in the DFT code (111 atoms): 443 s on 16 vCPUs (Intel Xeon)."]}